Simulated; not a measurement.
{"formula": "BaMg3TiN4", "space_group": "Cm", "property": "infrared spectrum", "method": {"name": "r²SCAN, from the harmonic vibrations at Γ and the Born charges", "program": "dft", "known_error": "In our tests of r²SCAN on 200 measured infrared and Raman lines of 41 crystals, half of the frequencies were within 1.6% and nine in ten within 7%, soft ones worst, but no intensity was compared with a measurement."}, "notes": ["By symmetry, the optical modes are 16A′ + 8A″, seen in both Raman and infrared spectra.", "Only a few kinds of bond are examined in naming a mode's motion, so it may also stretch others.", "The lines are at their harmonic, transverse frequencies. Stability away from Γ wasn't calculated. Intensities are areas, averaged over directions and for a mole of the formula as it's written. A relative one has the largest as 100. Brackets give the direction of the field that is absorbed. Only the main shares of the kinetic energy are given.", "The remaining notes are on the crystal's structure and ground state.", "The gap in r²SCAN is typically 20 to 30% too narrow, by our tests."], "caution": "Some of these results are doubtful; see the notes after them.", "structure": {"cell": {"a": 11.807, "b": 3.516, "c": 8.434, "beta": 134.28}, "sites": [["Ba", "2a", 0, 0, 0], ["Mg", "2a", 0.1848, 0, 0.5553], ["Mg", "2a", 0.3748, 0, 0.1948], ["Mg", "2a", 0.651, 0, 0.8303], ["Ti", "2a", 0.8204, 0, 0.4572], ["N", "2a", 0.2541, 0, 0.8546], ["N", "2a", 0.4044, 0, 0.6183], ["N", "2a", 0.62, 0, 0.3696], ["N", "2a", 0.7781, 0, 0.1967]], "relaxed_in": "r²SCAN", "starting_structure": "a calculated one, made by putting other elements into a structure from the Materials Project or the Crystallography Open Database and relaxing it with the learned potential PET-OMat"}, "values": {"infrared_active_lines": 24, "strongest_line_cm-1": 521, "its_intensity_km_per_mol": 2313, "total_intensity_km_per_mol": 10014, "highest_polar_longitudinal_frequency_cm-1": 783, "lines": [{"frequency_cm-1": 88, "symmetry": "A″ (∥ b)", "relative_intensity": 5, "raman_active": true, "kinetic_energy": "Ba 56%, Mg 17%"}, {"frequency_cm-1": 124, "symmetry": "A′ (⊥ b)", "relative_intensity": 6, "raman_active": true, "kinetic_energy": "Ba 53%, Ti 19%, N 16%"}, {"frequency_cm-1": 135, "symmetry": "A′ (⊥ b)", "relative_intensity": 6, "raman_active": true, "kinetic_energy": "Ba 52%, Mg 27%"}, {"frequency_cm-1": 183, "symmetry": "A′ (⊥ b)", "relative_intensity": 1, "raman_active": true, "kinetic_energy": "N 55%, Mg 29%, Ti 15%"}, {"frequency_cm-1": 228, "symmetry": "A″ (∥ b)", "relative_intensity": 0, "raman_active": true, "kinetic_energy": "Mg 46%, N 30%, Ti 24%"}, {"frequency_cm-1": 245, "symmetry": "A′ (⊥ b)", "relative_intensity": 15, "raman_active": true, "kinetic_energy": "Mg 73%"}, {"frequency_cm-1": 263, "symmetry": "A′ (⊥ b)", "relative_intensity": 11, "raman_active": true, "kinetic_energy": "Mg 75%, N 24%"}, {"frequency_cm-1": 290, "symmetry": "A″ (∥ b)", "relative_intensity": 0, "raman_active": true, "kinetic_energy": "Mg 72%, N 26%"}, {"frequency_cm-1": 305, "symmetry": "A″ (∥ b)", "relative_intensity": 0, "raman_active": true, "kinetic_energy": "Mg 57%, Ti 24%, N 18%"}, {"frequency_cm-1": 316, "symmetry": "A′ (⊥ b)", "relative_intensity": 1, "raman_active": true, "kinetic_energy": "Mg 35%, Ti 33%, N 32%"}, {"frequency_cm-1": 327, "symmetry": "A′ (⊥ b)", "relative_intensity": 13, "raman_active": true, "kinetic_energy": "Mg 73%, N 26%"}, {"frequency_cm-1": 344, "symmetry": "A′ (⊥ b)", "relative_intensity": 1, "raman_active": true, "kinetic_energy": "Mg 63%, N 23%"}, {"frequency_cm-1": 412, "symmetry": "A′ (⊥ b)", "relative_intensity": 18, "raman_active": true, "kinetic_energy": "Mg 59%, N 35%"}, {"frequency_cm-1": 445, "symmetry": "A′ (⊥ b)", "relative_intensity": 25, "raman_active": true, "kinetic_energy": "N 49%, Mg 46%"}, {"frequency_cm-1": 459, "symmetry": "A′ (⊥ b)", "relative_intensity": 13, "raman_active": true, "kinetic_energy": "N 77%, Mg 18%"}, {"frequency_cm-1": 480, "symmetry": "A″ (∥ b)", "relative_intensity": 9, "raman_active": true, "kinetic_energy": "N 73%, Mg 22%", "motion": "stretches Ti–N"}, {"frequency_cm-1": 484, "symmetry": "A′ (⊥ b)", "relative_intensity": 8, "raman_active": true, "kinetic_energy": "N 71%, Mg 18%"}, {"frequency_cm-1": 496, "symmetry": "A″ (∥ b)", "relative_intensity": 14, "raman_active": true, "kinetic_energy": "N 78%, Mg 22%"}, {"frequency_cm-1": 521, "symmetry": "A″ (∥ b)", "relative_intensity": 100, "raman_active": true, "kinetic_energy": "N 75%, Ti 16%", "motion": "stretches Ti–N"}, {"frequency_cm-1": 538, "symmetry": "A″ (∥ b)", "relative_intensity": 26, "raman_active": true, "kinetic_energy": "N 68%, Mg 32%"}, {"frequency_cm-1": 556, "symmetry": "A′ (⊥ b)", "relative_intensity": 88, "raman_active": true, "kinetic_energy": "N 81%"}, {"frequency_cm-1": 572, "symmetry": "A′ (⊥ b)", "relative_intensity": 30, "raman_active": true, "kinetic_energy": "N 79%"}, {"frequency_cm-1": 636, "symmetry": "A′ (⊥ b)", "relative_intensity": 27, "raman_active": true, "kinetic_energy": "N 80%", "motion": "stretches Ti–N"}, {"frequency_cm-1": 751, "symmetry": "A′ (⊥ b)", "relative_intensity": 14, "raman_active": true, "kinetic_energy": "N 88%", "motion": "stretches Ti–N"}]}, "ground_state": {"method": "r²SCAN", "program": "dft", "energy_above_hull_meV_per_atom": 0, "magnetic_order": "none"}, "notes_on_the_results": {"notes": ["The second strongest line, at 556 cm⁻¹, is 88% as strong as the strongest, so a small error could make them change places.", "The Born charges, as means over directions and each element's atoms, are 2.85 for Ba, 1.85 for Mg, 3.35 for Ti and −2.94 for N. A line's dipole needn't follow from the mean Born charges, since their principal values run from 1.39 to 2.38 for Mg, from 2.50 to 4.15 for Ti and from −4.82 to −1.86 for N."]}, "run_times": {"this_property": ["r²SCAN DFPT Γ-point phonons, permittivity and Born charges with their ground state (9 atoms, 144 k-points, further k-points of its own for the field's response): 22 s on 16 vCPUs (AMD EPYC)."]}}